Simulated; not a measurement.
{"formula": "ZrNi8Au3", "space_group": "R3m", "property": "electric field gradients and quadrupole couplings", "method": {"name": "r²SCAN", "program": "our DFT code", "known_error": "These runs use our DFT code's usual PAW data, as the ground state did."}, "notes": ["The gradients are for atoms at rest. Vzz is the tensor's principal value of largest size. A coupling is the size of eQVzz/h, for the isotope's tabulated quadrupole moment Q (Stone, IAEA, INDC(NDS)-0833, 2021). A site's number counts its element's sites in the structure's order.", "Spin–orbit coupling is left out, which can move the gradients at and beside Au. In our tests it moved some heavy elements' by next to nothing, and Bi's in Bi₂Se₃ by over half.", "The gradients are those of the magnetic state, whose order, uneven filling of the orbitals or slight distortion can give a site a gradient or an asymmetry that the structure's symmetry forbids. Where it makes a site's atoms differ, the largest is given. An NQR line leaves out the hyperfine field of that order, which would split it.", "The remaining notes are on the crystal's structure and ground state.", "r²SCAN can give a metal moments that are too large, or that the real one lacks, and can choose the wrong order."], "caution": "Some of these results are doubtful; see the notes after them.", "structure": {"cell": {"a": 4.789, "c": 23.363}, "sites": [["Zr", "3a", 0, 0, 0], ["Ni", "3a", 0, 0, 0.1871], ["Ni", "3a", 0, 0, 0.6876], ["Ni", "9b", 0.1667, 0.8333, 0.2705], ["Ni", "9b", 0.1663, 0.8337, 0.7706], ["Au", "3a", 0, 0, 0.3746], ["Au", "3a", 0, 0, 0.5005], ["Au", "3a", 0, 0, 0.875]], "relaxed_in": "r²SCAN", "starting_structure": "a calculated one from the Alexandria database"}, "values": {"sites": {"Zr": {"Vzz_1e21_V_per_m2": 0.02}, "Ni1": {"Vzz_1e21_V_per_m2": 2.28, "asymmetry": 0.0, "isotope": "61Ni", "quadrupole_coupling_size_MHz": 8.94, "highest_NQR_line_MHz": 4.47}, "Ni2": {"Vzz_1e21_V_per_m2": -1.48, "asymmetry": 0.0, "isotope": "61Ni", "quadrupole_coupling_size_MHz": 5.78, "highest_NQR_line_MHz": 2.89}, "Ni3": {"Vzz_1e21_V_per_m2": -1.64, "asymmetry": 0.17, "isotope": "61Ni", "quadrupole_coupling_size_MHz": 6.42, "highest_NQR_line_MHz": 3.22}, "Ni4": {"Vzz_1e21_V_per_m2": 1.11, "asymmetry": 0.72, "isotope": "61Ni", "quadrupole_coupling_size_MHz": 4.35, "highest_NQR_line_MHz": 2.35}, "Au1": {"Vzz_1e21_V_per_m2": -1.75, "asymmetry": 0.0, "Vzz_axis": "along c (towards a neighbouring Au)", "isotope": "197Au", "quadrupole_coupling_size_MHz": 23.1, "highest_NQR_line_MHz": 11.5}, "Au2": {"Vzz_1e21_V_per_m2": 1.09, "asymmetry": 0.0, "Vzz_axis": "along c (towards a neighbouring Au)", "isotope": "197Au", "quadrupole_coupling_size_MHz": 14.4, "highest_NQR_line_MHz": 7.21}, "Au3": {"Vzz_1e21_V_per_m2": 5.02, "asymmetry": 0.0, "Vzz_axis": "along c (towards a neighbouring Zr)", "isotope": "197Au", "quadrupole_coupling_size_MHz": 66.4, "highest_NQR_line_MHz": 33.2}}}, "ground_state": {"method": "r²SCAN", "program": "our DFT code", "energy_above_hull_meV_per_atom": 95, "magnetic_order": "ferromagnetic"}, "notes_on_the_results": {"notes": ["By Löwdin's projections in our DFT code, Au1's d orbitals hold 9.62 electrons, and dxy + dx²−y² − (dxz + dyz)/2 − dz² is −0.02, with z along the axis of Vzz; Au2's d orbitals hold 9.70 electrons, and dxy + dx²−y² − (dxz + dyz)/2 − dz² is 0.00, with z along the axis of Vzz; Au3's d orbitals hold 9.69 electrons, and dxy + dx²−y² − (dxz + dyz)/2 − dz² is +0.03, with z along the axis of Vzz. These counts move charge from anions to cations, so they compare only between sites with like neighbours, and to about 0.03 electron. A positive imbalance makes Vzz more positive, but uneven p orbitals, which aren't counted, often outweigh it.", "The gradient at Au1, Au2 and Au3 is less sure than the known error says. Those of linear gold(I) were 11 to 38% too small, and those of square-planar gold(III) up to 1.9 mm/s off, most of all where the measured one is near zero.", "The gradient at Ni1, Ni2, Ni3 and Ni4 is less sure than the known error says. In our repeats of gradients over 0.3 × 10²¹ V/m² that passed our other checks, our DFT code's and VASP's sizes differed by over a quarter at 17 of 48 sites of Ni, against 4% of the sites of most other elements.", "At Zr, Ni1, Ni2, Ni3 and Ni4, a coarser mesh of k-points may change the gradient by up to a quarter, or by 0.04 × 10²¹ V/m² where it is small.", "At Zr the asymmetry comes out as 0.00, and 91Zr's coupling and highest NQR line as 0.078 and 0.024 MHz. Only Vzz is given as a value, and it shows only that the gradient is near zero, since in a metal so small a one may be mostly the k-mesh's noise."]}, "run_times": {"this_property": ["Our DFT code, r²SCAN single point with electric field gradients (12 atoms, 1,323 k-points, spin-polarised): 9.8 min on 4 vCPUs (Intel Xeon).", "Our DFT code, r²SCAN single point with electric field gradients on a coarser k-mesh as a check (12 atoms, 784 k-points, spin-polarised): 7.1 min on 4 vCPUs (Intel Xeon).", "Our DFT code, r²SCAN single point (12 atoms, 784 k-points, spin-polarised): 2.3 min on 16 vCPUs (Intel Xeon).", "Together these used 1.7 vCPU-hours."]}}